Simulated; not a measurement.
{"formula": "LaNiPdSn2", "space_group": "P4/nmm", "property": "plasma frequency and Fermi velocity", "method": {"name": "r²SCAN", "program": "The DFT code and BoltzTraP2 26.3.1", "known_error": "In our tests on 28 metals, its plasma frequencies missed the measured ones by 13% in the median and were mostly too high, most of all in the magnets Fe and FeSn, at 1.7 and 2.6 times the measured."}, "notes": ["BoltzTraP2 interpolated the bands from 1507 irreducible k-points. The sums over the Fermi surface are at 300 K, without spin–orbit coupling. The plasma frequency is Drude's, unscreened. All electrons are taken to have one mean free path λ, which isn't calculated. Correlations that make electrons heavier are left out."], "structure": {"origin_choice": 2, "cell": {"a": 4.51, "c": 10.638}, "sites": [["La", "2c", 0.25, 0.25, 0.2344], ["Ni", "2a", 0.75, 0.25, 0], ["Pd", "2c", 0.25, 0.25, 0.6393], ["Sn", "2b", 0.75, 0.25, 0.5], ["Sn", "2c", 0.25, 0.25, 0.8886]], "relaxed_in": "r²SCAN", "starting_structure": "a calculated one from the Open Quantum Materials Database"}, "values": {"plasma_frequency_eV": 4.45, "rms_fermi_velocity_1e5_m_per_s": 5.06, "resistivity_times_mean_free_path_1e-16_ohm_m2": 13.3, "lowest_plasma_frequency_eV": 3.35, "highest_plasma_frequency_eV": 4.92, "resistivity_times_mean_free_path_along_best_axis_1e-16_ohm_m2": 11.1, "resistivity_times_mean_free_path_along_worst_axis_1e-16_ohm_m2": 22.3}, "ground_state": {"method": "r²SCAN", "program": "dft", "energy_above_hull_meV_per_atom": 30, "magnetic_order": "none"}, "notes_on_the_results": {"notes": ["The plasma frequency is 4.92 eV in the ab plane and 3.35 along c, with a root mean square of 4.45. On their own k-mesh, these sums have 0.64 states per eV and atom at the Fermi level.", "The resistivity times λ is 11.1 × 10⁻¹⁶ Ω m² in the ab plane and 22.3 along c, with a harmonic mean of 13.3.", "The remaining notes are on the crystal's structure and ground state.", "The crystal lies 30 meV per atom above another structure of this formula, one built by analogy with a form of LaNiCuSn₂, in space group P4/nmm too but with its atoms arranged differently."]}, "run_times": {"this_property": ["r²SCAN single point with band energies (10 atoms, 196 k-points, bands at 42 k-points): 20 s on 4 vCPUs (Intel Xeon).", "r²SCAN single point with band energies, 9 runs (10 atoms, 196 k-points): from 8 s (bands at 234 k-points) to 43 s (bands at 754 k-points) on 16 vCPUs, summing to 3.6 min.", "BoltzTraP2, band interpolation and Boltzmann transport, 5 runs (10 atoms, 7 bands): from 7 s (42 irreducible k-points) to 31 s (1,507 irreducible k-points) on 4 vCPUs (AMD EPYC), summing to 67 s.", "Together these used 64 vCPU-minutes."]}}